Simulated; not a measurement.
{"formula": "LaSc2Mg", "space_group": "P4mm", "property": "orbital make-up of the electronic states", "method": {"name": "r²SCAN, with Löwdin's projections of the states", "program": "our DFT code", "known_error": "In our tests on 61 crystals, our DFT code and VASP agreed within 0.05 eV on a centre and 1 point on a share nine times in ten, but another choice of orbitals often changes a share by 10 to 60% of itself, and typically moves a centre by 0.1 eV, or by 0.3 for an early metal's d and 0.7 for a metal's p."}, "notes": ["Our DFT code projects the states on free atoms' orbitals, made orthogonal by Löwdin's method, and our own script averages over energy, so counts and shares are approximate.", "A shell's centre is the mean energy of the middle 80% of its filled states, over all its element's atoms, and its marks are the means around their 10% and 90% points. Its count includes its share of the bonds, so a formally empty shell has one too.", "Energies are from the Fermi level, and states are counted down to −12 eV, or −17 for La 5d and Sc 3d. A shell may have gaps between its marks, so its centre is a mean and needn't be a level. Weight in a distant band can pull a mark far out, and the centre too.", "Densities of states are of both spins, and are converged to about 5%, except beside narrow peaks and in dips. Those at the Fermi level are averaged over about 0.1 eV, so beside a steep edge they take in its tail.", "The rest of the states lies in shells that aren't named, such as most elements' outer s, or in no orbital, as between the atoms. Most metals' empty p shells aren't projected on, so their neighbours' counts and shares take in part of that weight.", "The d shells of La and Sc are wide enough to take in part of the neighbours' states, so their weight in the filled states and at the Fermi level can be too high.", "The f shell of La is empty in the free atom, so its count is mixed in from other states, and its weight in the filled states and at the Fermi level depends much on the projection.", "The remaining notes are on the crystal's structure and ground state.", "r²SCAN can give a metal moments that are too large, or that the real one lacks, and can choose the wrong order."], "caution": "The crystal's structure or ground state is in some doubt; see the notes after the results.", "values": {"filled_shells": {"La 5d": {"electrons_per_atom": 2.7, "centre_eV": -1.06, "lower_mark_eV": -2.6, "upper_mark_eV": -0.2}, "La 4f": {"electrons_per_atom": 0.1, "centre_eV": -0.59, "lower_mark_eV": -1.7, "upper_mark_eV": -0.1}, "Sc 3d": {"electrons_per_atom": 1.8, "centre_eV": -0.91, "lower_mark_eV": -2.1, "upper_mark_eV": -0.3}}, "states_at_the_fermi_level_per_eV_per_atom": 0.85, "mean_states_per_eV_per_atom_in_ranges_from_the_fermi_level": {"−1.5 to 0 eV": 1.08, "−0.3 to 0 eV": 0.84, "0 to 0.3 eV": 1.15, "0 to 1.5 eV": 1.48}, "shares_at_the_fermi_level_percent": {"Sc 3d": 44, "La 5d": 36, "La 4f": 4, "the rest": 16}, "states_at_the_fermi_level_per_eV_per_atom_of_its_element": {"La 5d": 1.21, "La 4f": 0.13, "Sc 3d": 0.75}}, "structure": {"cell": {"a": 3.439, "c": 9.383}, "sites": [["La", "1a", 0, 0, 0], ["Sc", "1a", 0, 0, 0.4919], ["Sc", "1b", 0.5, 0.5, 0.717], ["Mg", "1b", 0.5, 0.5, 0.2702]], "relaxed_in": "r²SCAN", "starting_structure": "a calculated one from the Alexandria database"}, "ground_state": {"method": "r²SCAN", "program": "our DFT code", "energy_above_hull_meV_per_atom": 72, "magnetic_order": "ferromagnetic", "kind_of_order_is_decided_in_this_method": false}, "notes_on_the_results": {"notes": ["Within 1.5 eV of the Fermi level the density of states, per eV and atom and averaged over about 0.1 eV, is highest (2.32) at +1.35 eV. Within 1.5 eV of the Fermi level it is lowest (0.64) at −1.40 eV.", "The remaining notes are on the crystal's structure and ground state.", "The magnetic order is undecided, since the lowest states are too close to rank with confidence."]}, "run_times": {"this_property": ["Our DFT code, r²SCAN single point with density of states (4 atoms, 400 k-points, 2,527-point k-mesh for the density of states, spin-polarised): 72 s on 4 vCPUs (AMD EPYC)."]}}